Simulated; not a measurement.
{"formula": "Tl2HgSiSe4", "space_group": "I-42m", "property": "relaxed structure and formation energy", "method": {"name": "r²SCAN+rVV10", "program": "our DFT code", "known_error": "On compounds with a large volume per atom in our tests, it missed measured formation enthalpies by 0.06 eV per atom and volumes by 1.7% on average. Its competing phases and elements may have used any of our builds. Put on one zero, their energies agreed within 0.13 meV per atom in nine of ten, but about one magnetic run in fifty ended in another state."}, "notes": ["A learned potential took the relaxation's first steps, and DFT finished it. No distortion of lower symmetry was looked for, except any that an order of spins or orbitals brings, so the crystal may be unstable against one.", "The values with spin–orbit coupling rest on a further run, with no atom moved. All the others leave it out. In our tests on six compounds, our DFT code and VASP differed by 0.01 eV per atom on average in the coupling's effect on the formation energy.", "The hull is built from a list of measured and predicted phases of these elements, in the same method. Most of those were relaxed by a learned potential and then loosely by DFT, which in a few left the potential's cell as it was.", "Without spin–orbit coupling, which lowers free atoms of Tl, Pb, Bi and Po, the cohesive energy is too high.", "Our list of phases has no other structure of this formula, so none was compared.", "Without spin–orbit coupling, a narrow gap in r²SCAN+rVV10 of a compound of Sb, Te, Hg or Tl can be too wide as well as too narrow.", "With spin–orbit coupling a gap in r²SCAN+rVV10 is usually too narrow, so it needn't be nearer the real one than the gap without."], "structure": {"cell": {"a": 7.969, "c": 6.744}, "sites": [["Tl", "4c", 0, 0.5, 0], ["Hg", "2a", 0, 0, 0], ["Si", "2b", 0, 0, 0.5], ["Se", "8i", 0.1627, 0.1627, 0.294]], "relaxed_in": "r²SCAN+rVV10", "before_relaxation": {"source": "a calculated one from the Materials Project", "space_group": "I-42m", "cell": {"a": 8.19, "c": 6.869}, "sites": [["Tl", "4c", 0, 0.5, 0], ["Hg", "2a", 0, 0, 0], ["Si", "2b", 0, 0, 0.5], ["Se", "8i", 0.1595, 0.1595, 0.2958]]}}, "values": {"formation_energy_eV_per_atom": -0.475, "energy_above_hull_meV_per_atom": 0, "cohesive_energy_eV_per_atom": 3.11, "band_gap_eV": 1.11, "gap_is_direct": true, "least_direct_gap_eV": 1.11, "density_g_per_cm3": 7.39, "volume_Å3_per_atom": 26.77, "magnetic_order": "none", "formation_energy_with_spin_orbit_eV_per_atom": -0.44, "band_gap_with_spin_orbit_eV": 0.89, "least_direct_gap_with_spin_orbit_eV": 0.89, "dimensions_of_bonding": 3, "is_polar": false, "nearest_neighbours_Å": {"Si–Se": 2.3, "Hg–Se": 2.7, "Tl–Se": 3.29}, "neighbours": {"Tl": "8 Se (4 at 3.29 and 4 at 3.58 Å) and 2 Tl at 3.37 Å", "Hg": "4 Se at 2.70 Å [HgSe₄, with angles of 86 and 123°]", "Si": "4 Se at 2.30 Å [SiSe₄ tetrahedron]", "Se": "1 Si at 2.30 Å, 1 Hg at 2.70 Å (Si–Se–Hg 84°) and 4 Tl (2 at 3.29 and 2 at 3.58 Å)"}, "shortest_distances_of_other_pairs_Å": {"Hg–Si": 3.37, "Tl–Hg": 3.98, "Tl–Si": 3.98}, "lowest_mixture_of_other_formulas": [{"formula": "Tl2SiSe3", "space_group": "P-1", "share_of_atoms": 0.75, "formation_energy_eV_per_atom": -0.548, "structure_is_from": "the Materials Project"}, {"formula": "HgSe", "space_group": "P3_221", "share_of_atoms": 0.25, "formation_energy_eV_per_atom": -0.254, "structure_is_from": "the Materials Project"}], "energy_above_that_mixture_meV_per_atom": -1}, "measured": ["Measured: density 7.39 g/cm³ (tetragonal, X-ray density)."], "notes_on_the_results": {"notes": ["Through its 8 Se, Tl shares faces with 2 Tl, edges with 4 Tl, 2 Hg and 2 Si, and corners with 8 Tl, 4 Hg and 4 Si. Through its 4 Se, Hg shares edges with 4 Tl and 2 Si, and corners with 8 Tl. Through its 4 Se, Si shares edges with 4 Tl and 2 Hg, and corners with 8 Tl.", "The formation energy is relative to hcp Tl, solid Hg, diamond Si and trigonal Se.", "The HgSe in the mixture lies 24 meV per atom below its usual form, which is in space group F-43m (COD 9000047).", "The relaxed crystal is itself among the listed phases, one from the Materials Project, and the Materials Project or the COD lists a sample in its space group.", "No moments survive from a start with parallel spins.", "The band gap is direct, at the zone-boundary point k = (1, 0, 0). Here k is in the reciprocal axes of the conventional cell."]}, "run_times": {"relaxation_and_ground_state": ["Our DFT code, r²SCAN+rVV10 single point, 2 runs (8 atoms): 7 s (3×3×3 k-mesh) and 12 s (45 k-points, spin-polarised) on 4 vCPUs (AMD EPYC).", "Our DFT code, r²SCAN+rVV10 relaxation (8 atoms, 45 k-points, 7 steps): 17 s on 4 vCPUs (AMD EPYC).", "Our DFT code, r²SCAN+rVV10 relaxation (8 atoms, 192 k-points, 4 steps): 8 s on 16 vCPUs (AMD EPYC).", "Our DFT code, r²SCAN+rVV10 single point with band energies, 2 runs (8 atoms, 45 k-points): 8 s (bands at 10 k-points) and 12 s (bands at 36 k-points) on 4 vCPUs (AMD EPYC).", "Our DFT code, r²SCAN+rVV10+SOC single point with band energies (8 atoms, 3×3×3 k-mesh, bands at 9 k-points): 20 s on 4 vCPUs (AMD EPYC).", "Our DFT code, r²SCAN+rVV10+SOC single point with band energies (8 atoms, 3×3×3 k-mesh, with a search for the band edges over many further k-points): 11 s on 16 vCPUs (AMD EPYC).", "Together these used 10 vCPU-minutes."]}}